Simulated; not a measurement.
{"formula": "DySI", "space_group": "Pmmn", "property": "lattice thermal conductivity", "of": {"temperature_K": 600}, "method": {"name": "the phonons' Boltzmann equation with three-phonon, four-phonon and isotope scattering, and wave-like tunnelling between branches, on forces from r²SCAN+rVV10", "program": "Our DFT code, phono3py 4.13 and FourPhonon 1.3, with our own scripts for the force constants", "known_error": "In our test of r²SCAN+rVV10 near 300 K on 14 crystals of layers or chains, and none of molecules, it was typically a factor of 1.4 from the measured value, and mostly too high."}, "notes": ["The crystal is taken as perfectly ordered, and any mixing of its elements on one kind of site, as in a solid solution, would usually lower the conductivity, and greatly if their masses differ widely.", "The conductivity is a mean over directions, for the perfect lattice as it is at 0 K, whether or not that survives to this temperature.", "The force constants were fitted to the forces in 156 randomly displaced supercells, with Born charges found by perturbation theory in our DFT code with r²SCAN.", "The strongest bonds set the cubic forces' share, which says little of a loosely held atom.", "The carriers' medians are weighted by the heat that each mode carries, and that of the free path needn't be the product of the other two. These medians follow whichever modes still carry the heat, so more scattering can raise them.", "Branches are counted from the lowest at each wavevector.", "The phonons' mesh has 1,989 wavevectors, and a listed mode's share of the heat is that of all its equivalent wavevectors together. The modes nearest Γ also stand for the longer waves that the mesh misses, so their shares, and those of the lowest frequencies, depend on the mesh. The four-phonon rates are sampled at random, so the lifetime and share of a mode that is scattered mostly that way can be far off.", "Tunnelling between branches is in the conductivity, and is left out of the shares of the heat and of the medians.", "The grains' walls are taken to scatter every phonon.", "The 4f levels of Dy, which scatter phonons and hold heat in a real crystal, are left out.", "Wavevectors q are in the reciprocal axes of the conventional cell.", "Our tests of these vibrations against measurement had no crystal with a partly filled 4f shell in the core.", "The values leave out spin–orbit coupling.", "The remaining notes are on the crystal's structure and ground state.", "Dy is calculated as trivalent, with its 4f electrons held in the core, so their moment and levels are left out. Its PAW file is pslibrary's, regenerated with an added f projector that was set by agreement with VASP.", "The gap in r²SCAN+rVV10 is usually too narrow, but the 4f levels that are left out, above all Pr's and Tb's, can really lie inside a wide gap, and make the real one narrower still.", "With spin–orbit coupling a gap in r²SCAN+rVV10 is usually too narrow, so it needn't be nearer the real one than the gap without.", "The ground state's values with spin–orbit coupling are our DFT code's without it, plus the changes that VASP finds in r²SCAN, since our DFT code can't add it with our PAW files that hold 4f electrons in the core."], "caution": "Some of these results are doubtful; see the notes after them.", "structure": {"origin_choice": 2, "cell": {"a": 4.158, "b": 5.33, "c": 9.15}, "sites": [["Dy", "2a", 0.25, 0.25, 0.1219], ["S", "2b", 0.25, 0.75, 0.0717], ["I", "2b", 0.25, 0.75, 0.6379]], "relaxed_in": "r²SCAN+rVV10", "starting_structure": "a calculated one from the Materials Project"}, "values": {"conductivity_W_per_m_K": 1.0, "conductivity_by_axis_W_per_m_K": {"a": 1.5, "b": null, "c": null}, "isotopically_pure_conductivity_W_per_m_K": 1.0, "conductivity_in_100_nm_grains_W_per_m_K": 0.87, "frequency_below_which_heat_is_carried_in_100_nm_grains_cm-1": {"50%": 62, "90%": 246}, "percent_of_heat_by_the_lowest_three_branches_in_100_nm_grains": 35, "lattice_thermal_diffusivity_mm2_per_s": 0.84, "isochoric_heat_capacity_MJ_per_m3_K": 1.21, "heat_carriers": {"median_free_path_nm": 4.2, "median_speed_km_per_s": 1.6, "median_lifetime_ps": 3.1, "percent_of_heat_capacity_that_carries_half_the_heat": 7.3}, "frequency_below_which_heat_is_carried_cm-1": {"50%": 55, "90%": 238}, "percent_of_heat_by_frequency_cm-1": {"0 to 50": 44, "50 to 100": 29, "100 to 150": 11, "150 to 200": 0, "200 to 250": 7, "250 to 300": 4, "over 300": 4}, "percent_of_heat_by_branch": {"1": 8, "2": 16, "3": 20, "4": 7, "5": 7, "6": 7, "7 to 18": 36}, "modes_that_carry_the_most_heat": [{"branch": 3, "at": "q = (1/17, 0, 0)", "equivalent_wavevectors": 2, "frequency_cm-1": 17, "speed_km_per_s": 3.5, "lifetime_ps": 72, "percent_of_heat": 3.8}, {"branch": 2, "at": "q = (1/17, 0, 0)", "equivalent_wavevectors": 2, "frequency_cm-1": 10, "speed_km_per_s": 2.0, "lifetime_ps": 170, "percent_of_heat": 2.9}, {"branch": 2, "at": "q = (0, 1/13, 0)", "equivalent_wavevectors": 2, "frequency_cm-1": 10, "speed_km_per_s": 2.0, "lifetime_ps": 160, "percent_of_heat": 2.8}, {"branch": 3, "at": "q = (1/17, 0, 1/9)", "equivalent_wavevectors": 4, "frequency_cm-1": 18, "speed_km_per_s": 3.2, "lifetime_ps": 16, "percent_of_heat": 1.1}, {"branch": 2, "at": "q = (1/17, 1/13, 0)", "equivalent_wavevectors": 4, "frequency_cm-1": 15, "speed_km_per_s": 2.0, "lifetime_ps": 34, "percent_of_heat": 1.0}, {"branch": 3, "at": "q = (1/17, 1/13, 1/9)", "equivalent_wavevectors": 8, "frequency_cm-1": 24, "speed_km_per_s": 2.6, "lifetime_ps": 11, "percent_of_heat": 1.0}, {"branch": 2, "at": "q = (1/17, 1/13, 1/9)", "equivalent_wavevectors": 8, "frequency_cm-1": 17, "speed_km_per_s": 2.0, "lifetime_ps": 18, "percent_of_heat": 0.9}, {"branch": 2, "at": "q = (1/17, 0, 1/9)", "equivalent_wavevectors": 4, "frequency_cm-1": 12, "speed_km_per_s": 1.9, "lifetime_ps": 36, "percent_of_heat": 0.9}], "heat_capacity_weighted_anharmonic_linewidth_percent_of_frequency": 5.1, "that_linewidth_without_four_phonon_scattering_percent": 2.5, "cubic_forces_at_classical_thermal_displacements_percent_of_harmonic": 27, "four_phonon_percent_of_heat_carrying_phonons_scattering": 32, "tunnelling_percent_of_conductivity": 8}, "ground_state": {"method": "r²SCAN+rVV10", "program": "our DFT code", "energy_above_hull_meV_per_atom": 0, "magnetic_order_without_4f_moments": "none"}, "notes_on_the_results": {"notes": ["The lowest value by direction isn't settled, since much of it is tunnelling between modes, which this method overestimates across weakly bound layers or chains. So only the highest counts as a value.", "The conductivity would be 63% higher without four-phonon scattering, and 1% lower in the relaxation-time approximation.", "Our own correction for the longest sound waves, which phono3py's mesh samples poorly, gives 7% of the conductivity.", "Tunnelling isn't calculated again for the mean values without four-phonon scattering, with one isotope of each element and in grains, but is held at 0.08 W/(m K).", "By the fitted force constants, the lowest optical mode at Γ is 37 cm⁻¹, moving the atoms mostly along b, with 60% of its kinetic energy on I and 34% on Dy; and the lowest mode of the waves that double the cell, at q = (0, 0, 1/2), is 20 cm⁻¹, moving the atoms mostly along b, with 73% of its kinetic energy on Dy, 14% on S and 13% on I. Under 40 cm⁻¹ the fit can be off by tens of cm⁻¹, and can hide a weak instability.", "At 600 K its phonons are strongly damped. Heat then also shifts their frequencies, which is left out, and can change the value by a third or more.", "A separate calculation of its harmonic spectrum, by frozen waves, found no imaginary mode at its own wavevectors.", "The remaining notes are on the crystal's structure and ground state.", "The ground state's band edges weren't searched for again with spin–orbit coupling, so its gap with that may be too wide."]}, "run_times": {"this_property": ["Drawing of randomly displaced supercells: 1 s on 4 vCPUs (Intel Xeon).", "Our DFT code, r²SCAN+rVV10 single point, 108 runs: from 12 s (18 atoms, 6 k-points) to 30 s (24 atoms, 2×2×2 k-mesh) on 4 vCPUs (AMD EPYC), summing to 38 min.", "Our DFT code, r²SCAN+rVV10 single point, 52 runs (30 atoms): from 10 s (6 k-points) to 24 s (2×2×2 k-mesh) on 16 vCPUs (AMD EPYC), summing to 11 min.", "Our DFT code, r²SCAN DFPT permittivity and Born charges with their ground state (6 atoms, 105 k-points, 192-point k-mesh for the field's response in a reduced basis, 480-point k-mesh for the sum of the electric susceptibility): 70 s on 16 vCPUs (AMD EPYC).", "phono3py and FourPhonon, phonon Boltzmann transport with three-phonon scattering and randomly sampled four-phonon processes, after a fit of force constants to given forces (6 atoms, 1,989 three-phonon q-points): 4.1 min on 16 vCPUs (AMD EPYC).", "Together these used 7.0 vCPU-hours."]}}